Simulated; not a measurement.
{"formula": "Lu2SiO5", "space_group": "P2_1/c", "property": "elastic stiffness", "method": {"name": "r²SCAN, from the stresses under strains of about 1% with the atoms relaxed, at 0 K", "program": "dft", "known_error": "In our tests of r²SCAN on semiconductors and insulators without moments, the bulk modulus was typically 6% from the measured one (167 crystals), and the shear modulus 4%, mostly too high (57)."}, "notes": ["The constants are the independent ones, in Voigt's notation, with x along a and y in the plane of a and b.", "The first three moduli are a polycrystal's, as Hill's means of Reuss's and Voigt's bounds, and they give the sound speeds and the Debye temperature. The hydrostatic bulk modulus is a single crystal's, in the limit of zero pressure. The minimum conductivity is Cahill's estimate of what vibrations alone would carry in the same solid fully disordered, at high temperature, and isn't the crystal's.", "An elastically stable crystal can still have unstable vibrations.", "The remaining notes are on the crystal's structure and ground state.", "A real form can lie above another if it is made at high pressure or temperature. DFT can also misrank two forms, as r²SCAN puts rutile above anatase, and hcp Co above bcc.", "The gap in r²SCAN is typically 20 to 30% too narrow, by our tests."], "caution": "Some of these results are doubtful; see the notes after them.", "values": {"bulk_modulus_GPa": 124, "shear_modulus_GPa": 56.9, "young_modulus_GPa": 148, "poisson_ratio": 0.3, "elastically_stable": true, "elastic_constants_GPa": {"C11": 242, "C12": 127, "C13": 29.3, "C22": 300, "C23": 110, "C33": 208, "C44": 83.8, "C55": 23.6, "C66": 80.2, "C15": -9.9, "C25": -4.4, "C35": -31.5, "C46": -5.0}, "density_g_per_cm3": 7.83, "hydrostatic_bulk_modulus_GPa": 105, "bulk_modulus_bounds_GPa": [105, 142], "shear_modulus_bounds_GPa": [44.1, 69.8], "universal_anisotropy_index": 3.3, "bulk_over_shear_modulus": 2.17, "young_moduli_along_x_y_z_GPa": [180, 178, 125], "linear_compressibilities_along_x_y_z_per_TPa": [4.01, -0.38, 5.88], "longitudinal_sound_speed_km_per_s": 5.05, "transverse_sound_speed_km_per_s": 2.7, "mean_sound_speed_km_per_s": 3.01, "debye_temperature_K": 390, "minimum_lattice_thermal_conductivity_W_per_m_K": 1.1}, "measured": ["Measured on Lu2SiO5 (C2/c): Poisson's ratio 0.24 (polycrystal, 295 K, impulse excitation).", "Measured on Lu2SiO5 (C2/c): Young's modulus 176 GPa (polycrystal, 295 K, impulse excitation).", "Measured on Lu2SiO5 (C2/c): bulk modulus 113 GPa (polycrystal, 295 K, impulse excitation).", "Measured on Lu2SiO5 (C2/c): bulk modulus 135 GPa.", "Measured on Lu2SiO5 (C2/c): density 7.4 g/cm³ (Ce-activated scintillator).", "Measured on Lu2SiO5 (C2/c): density 7.4 g/cm³.", "Measured on Lu2SiO5 (C2/c): density 7.4 g/cm³ (298 K, Ce-activated).", "Measured on Lu2SiO5 (C2/c): shear modulus 71 GPa (polycrystal, 295 K, impulse excitation)."], "structure": {"cell": {"a": 9.044, "b": 6.636, "c": 6.609, "beta": 101.55}, "sites": [["Lu", "4e", 0.0328, 0.1187, 0.2296], ["Lu", "4e", 0.3557, 0.141, 0.0082], ["Si", "4e", 0.2978, 0.5966, 0.0002], ["O", "4e", 0.1081, 0.1216, 0.925], ["O", "4e", 0.1152, 0.6455, 0.9769], ["O", "4e", 0.2884, 0.0599, 0.3023], ["O", "4e", 0.3565, 0.0632, 0.6842], ["O", "4e", 0.3993, 0.704, 0.5031]], "relaxed_in": "r²SCAN", "starting_structure": "a measured one from the Crystallography Open Database"}, "ground_state": {"method": "r²SCAN", "program": "dft", "energy_above_hull_meV_per_atom": 19, "magnetic_order": "none"}, "notes_on_the_results": {"notes": ["The crystal is so anisotropic that its polycrystal's moduli are only a rough guide.", "The remaining notes are on the crystal's structure and ground state.", "The crystal lies 19 meV per atom above another structure of this formula, a measured one (COD 2300211) in space group C2/c."]}, "run_times": {"this_property": ["r²SCAN relaxation in a fixed cell for the elastic constants, 9 runs (32 atoms, 54 k-points): from 25 s to 46 s (both of those: 5 steps) on 16 vCPUs (AMD EPYC), summing to 5.5 min."]}}